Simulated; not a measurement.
{"title": "Diffusion of Cu through ZrB₂, by Zr vacancies", "series": ["Cu in conducting borides, oxides and phosphides, on a metal's site", "Guests in ZrB₂, on the Zr site"], "method": "Plane-wave PAW DFT in our DFT code, in a neutral periodic cell of the ideal crystal, of fixed size, at 0 K, with no zero-point energy or spin–orbit coupling. The learned potential PET-OMat-S 1.0 proposed starting structures, and gives none of the values. r²SCAN relaxed them with quicker settings: a 2×2×2 k-mesh, a smearing of 0.2 eV, coarser grids, larger cores for a host's late metals, and plane waves that fade out around 390 eV. r²SCAN's energies are single points at those structures, on a 5×5×5 mesh (interpolated from a coarser one) with that cutoff at 450 eV and a search for lower electronic and magnetic states, and are extrapolated from a smearing of 0.1 eV to none. PBEsol, RPBE and optB86b-vdW gave single points on the coarse mesh, with spin only where r²SCAN has moments and with those structures stretched to each one's own lattice, and take r²SCAN's correction for the mesh. HSE06 did likewise at r²SCAN's lattice, for r²SCAN's lowest form and highest saddle alone, though a hybrid on so coarse a mesh is unreliable in a conductor.", "search": "The potential found 15 forms and tried 84 paths between them. r²SCAN then made 16 relaxations, screened the saddles that could matter by single points, and made 7 climbing-image elastic bands, from bent starts. No saddle's vibrations were calculated. The search allows one vacancy, within 5.8 Å of the guest, and at most one host atom on a wrong site, so it leaves out clusters of vacancies. This is diffusion through the perfect lattice, while in a real film grain boundaries are often much faster.", "definitions": "The migration barrier is the highest saddle of the lowest path found on which the guest can travel without end, over the defect's lowest form. The pair has to travel as a whole, so the vacancy must also get round the guest, or leave it and come back. A binding energy is positive where the two attract. The activation energies are the highest saddle over the lone guest on its site, with and without the cost of making the vacancy, and hold at low temperature while few guests are paired. But where a vacancy costs less than the binding energy, most guests on these sites are paired in equilibrium, so the one with equilibrium vacancies counts from the pair, and equals the migration barrier. Clusters aren't allowed for. A guest that prefers another sort of site has to pay that difference too. A removed host atom goes to a reservoir at either of two limits. Each is where the host meets that pure element (hexagonal close-packed Zr; α-rhombohedral B) or, if that comes first, where the other element's vacancies cost nothing. Each method has its own limits, which are named as in r²SCAN. These are outer bounds, which ignore antisites, the host's other compounds and any that the guest would form. A relaxation volume is by how much the defect would swell the crystal at a fixed shape (which the bulk modulus also assumes), and directions are on the conventional cell's three axes.", "known_errors": "Against measurements, the main method's activation energies with equilibrium vacancies, taken at a pure element's chemical potential or midway between the two and not at these records' narrower limits, were 51% off on average (2.25 eV, and at worst 101% too high, for Mo in MoSi₂) for 10 cases in TiC, ZrC, NbC, NiAl, MoSi₂, TiSi₂, CoSi₂ and TiN, and 9 were too high. That misses our mark for the values. The other functionals erred alike. The cell's size and the search's limits explain a part. The rest, which wasn't tested, is probably that real samples are off stoichiometry, and diffuse by clusters of defects or along boundaries. So diffusion in a real film may be many decades faster. The barrier wasn't checked apart from the other terms. In tests, a final mesh 1.6 times as dense moved 9 barriers by 0.01 eV on average (0.4% of their size, and 0.03 eV at most), and 21 vacancies' formation energies by 0.03 eV on average (1.4% of their size, and 0.13 eV at most). Cells of twice the size moved 14 barriers by 0.09 eV on average (3.0% of their size, and 0.39 eV at most), and 12 vacancies' formation energies by 0.07 eV on average (2.3% of their size, and 0.29 eV at most). VASP in our DFT code's place moved 7 barriers by 0.01 eV on average (0.3% of their size, and 0.02 eV at most), and 4 vacancies' formation energies by 0.01 eV on average (0.3% of their size, and 0.02 eV at most). The search can miss a lower path or form. Of 53 routes that a test searched again, twice as hard and with other potentials, 4 ended with a saddle or a resting form over 0.1 eV lower, and 2 with one that much higher, by up to 23% of the barrier. Binding energies are less sure in proportion. The denser mesh moved 7 of them by 0.03 eV on average (9% of their size, and 0.06 eV at most), and the larger cells moved 10 by 0.04 eV (10%, and 0.14 eV at most).", "doubts": ["Some of these results are doubtful; see the notes after them."], "host": {"name": "ZrB₂", "structure": "AlB₂ type", "space_group": "P6/mmm (191)", "r²SCAN lattice constants, Å": [3.168, 3.168, 3.551], "r²SCAN bulk modulus, GPa": 243, "supercell": "192 sites, at least 12.67 Å from their images", "formation energy, eV per atom": {"r²SCAN": -1.07, "PBEsol": -1.08, "RPBE": -1.0, "optB86b-vdW": -1.05}, "r²SCAN mean Bader charges, e": {"Zr": 1.65, "B": -0.83}, "r²SCAN chemical potentials, in eV from the pure elements'": {"Zr-rich": {"Zr": 0.0, "B": -1.6}, "B-rich": {"Zr": -3.2, "B": 0.0}}}, "values": {"migration barrier, eV": {"r²SCAN": 4.1, "PBEsol": 4.25, "RPBE": 4.04, "optB86b-vdW": 4.12, "HSE06": 4.19}, "vacancy's formation energy, eV": {"against pure Zr": {"r²SCAN": 5.22, "PBEsol": 5.71, "RPBE": 5.01, "optB86b-vdW": 5.39}, "Zr-rich": {"r²SCAN": 5.22, "PBEsol": 5.71, "RPBE": 5.01, "optB86b-vdW": 5.39}, "B-rich": {"r²SCAN": 2.02, "PBEsol": 2.47, "RPBE": 2.02, "optB86b-vdW": 2.24}}, "activation energy with equilibrium vacancies, eV": {"Zr-rich": {"r²SCAN": 9.48, "PBEsol": 10.11, "RPBE": 9.15, "optB86b-vdW": 9.62}, "B-rich": {"r²SCAN": 6.28, "PBEsol": 6.87, "RPBE": 6.17, "optB86b-vdW": 6.46}}, "binding energy of the lowest pair, eV": {"r²SCAN": -0.15, "PBEsol": -0.15, "RPBE": -0.11, "optB86b-vdW": -0.1}, "activation energy at a fixed concentration of vacancies, eV": {"r²SCAN": 4.25, "PBEsol": 4.4, "RPBE": 4.14, "optB86b-vdW": 4.22}, "r²SCAN binding energy of a pair 5.49 Å apart, partly with the quicker settings, eV": -0.44, "the path's highest hop that moves the guest": {"in which": "the guest moves 1.55 Å", "its top over the lowest pair, eV": {"r²SCAN": 0.15, "PBEsol": 0.23, "RPBE": 0.19, "optB86b-vdW": 0.2}}, "directions": "That barrier is for travel within the (0 0 1) plane or any equivalent. No way in all three dimensions was established. A vacancy that goes further than 5.8 Å from the guest wasn't tried, and might open more directions at that barrier.", "agreement": "r²SCAN, PBEsol, RPBE and optB86b-vdW put the migration barrier from 4.04 to 4.25 eV, a spread of 5% of r²SCAN's value."}, "rates": {"about": "Each is log₁₀ of a rate in s⁻¹, as ν exp(−E/kT) with that functional's energy. ν is 4.8 THz, the frequency in a sine-shaped well of the limiting hop's r²SCAN height, length and mass. That leaves out the entropy and the number of equivalent hops, which can add two or more decades, and an error of 0.1 eV is 0.75 decades at 400 °C.", "one pair's passages over the highest saddle": {"100 °C": {"r²SCAN": -42.7, "PBEsol": -44.8, "RPBE": -41.8, "optB86b-vdW": -43.0}, "400 °C": {"r²SCAN": -18.0, "PBEsol": -19.2, "RPBE": -17.5, "optB86b-vdW": -18.2}, "800 °C": {"r²SCAN": -6.6, "PBEsol": -7.3, "RPBE": -6.3, "optB86b-vdW": -6.7}}}, "the lowest form, in r²SCAN": {"form": "The guest lies off the sites, 0.81 Å from the nearest. Empty sites: Zr (0.8 Å from the guest), Zr (2.4 Å from the guest).", "guest's nearest atoms' distances, Å": {"B": [2.15, 2.15, 2.16, 2.16, 2.64, 2.64, 2.65, 2.65]}, "guest's Bader charge, e": 0.35, "guest's Bader volume, Å³": 12.0, "guest's moment, μB": 0.0, "relaxation volume, Å³": -5.2, "atoms around the guest (x y z from it, Å)": "B -0.38 -1.13 1.79; B -0.38 -1.13 -1.79; B 1.18 -0.23 1.79; B 1.18 -0.23 -1.79; B -1.95 -0.20 1.77; B -1.95 -0.20 -1.77; B 1.15 1.59 1.77; B 1.15 1.59 -1.78; Zr -1.94 -2.04 0.00; Zr 2.73 0.67 0.00; B -0.41 2.51 1.78; B -0.41 2.51 -1.78; B -1.97 1.61 1.78; B -1.97 1.61 -1.78; B -0.38 -2.94 1.78; B -0.38 -2.94 -1.78; B 2.74 -1.14 1.77; B 2.74 -1.14 -1.78"}, "the highest saddle, in r²SCAN": {"on a hop in which": "an atom of Zr moves 3.07 Å", "that atom's nearest atoms' distances, Å": {"B": [2.16, 2.16, 2.45, 2.45, 2.63, 2.63, 2.64, 2.64], "Cu": [2.72]}, "guest's nearest atoms' distances, Å": {"B": [2.17, 2.18, 2.37, 2.38, 2.38, 2.39], "Zr": [2.67, 2.68, 2.72]}, "guest's Bader charge, e": 0.15, "guest's Bader volume, Å³": 11.0, "guest's moment, μB": 0.0, "relaxation volume, Å³": -0.8, "atoms around the guest (x y z from it, Å)": "B 0.00 1.22 -1.80; B 0.00 1.22 1.81; B -1.55 0.28 -1.78; B 1.55 0.28 -1.78; B -1.55 0.28 1.79; B 1.55 0.28 1.79; Zr -1.59 2.15 0.01; Zr 1.60 2.15 0.01; Zr -0.01 -2.72 0.01; B -1.53 -1.57 -1.81; B 1.53 -1.58 -1.80; B 1.53 -1.58 1.82; B -1.53 -1.57 1.82; Zr -3.04 -0.68 0.01; Zr 3.05 -0.68 0.01; B 0.00 -2.46 -2.14; B 0.00 -2.46 2.15"}, "path": {"about": "Energies here are r²SCAN's with the quicker settings, over form A, which is the lowest with the final ones. These hops can be repeated without end, and each round advances the guest by 1.58 Å along [1 1 0] on average.", "forms": {"A": {"energy, eV": 0.0, "form": "The guest lies off the sites, 0.81 Å from the nearest. Empty sites: Zr (0.8 Å from the guest), Zr (2.4 Å from the guest)."}}, "hops": [{"from": "A", "to": "A", "in which": "an atom of Zr moves 3.07 Å", "top, eV": 4.09}, {"from": "A", "to": "A", "in which": "the guest moves 1.55 Å", "top, eV": 0.13}]}, "notes_on_the_results": {"doubts": ["In r²SCAN the guest and a vacancy on the Zr sites still repel by 0.44 eV when 5.49 Å apart. If that comes from the cell's size, that site's solution, binding and activation energies are off by up to as much.", "A host atom's hop limits the path, and atoms can take wrong sites well under its top. Cycles with two host atoms on wrong sites weren't tried, so the barrier is an upper bound."]}, "run_times": ["r²SCAN relaxation of the perfect supercell, in our DFT code (192 atoms): 78 s on 16 vCPUs (AMD EPYC).", "r²SCAN single points at the full cutoff, on the fine mesh with a search for lower electronic states, and on the coarse mesh, in our DFT code, 6 runs (191 to 192 atoms): 702 to 1,161 s each on 16 vCPUs (AMD EPYC).", "single points in PBEsol, RPBE, optB86b-vdW, in our DFT code, 4 runs (191 to 192 atoms): 159 to 943 s each on 8 vCPUs (AMD EPYC).", "relaxations of a reference crystal or molecule in each functional, in our DFT code, 8 runs (1 to 36 atoms): 7 to 37 s each on 8 vCPUs (AMD EPYC).", "a search for forms and paths with the learned potential PET-OMat-S 1.0, which only proposes structures (191 atoms): 2,397 s on 8 vCPUs (AMD EPYC).", "a stretch of the search for the lowest path, which is many r²SCAN relaxations and elastic bands, in our DFT code, 2 runs (191 atoms): 742 to 3,464 s each on 16 vCPUs (AMD EPYC).", "single points in HSE06, in our DFT code (191 atoms): 63 s on one H200.", "a search for single sites' forms with the learned potential PET-OMat-S 1.0, which only proposes structures, 2 runs (191 to 192 atoms): 170 to 496 s each on 4 vCPUs (Intel Xeon).", "r²SCAN relaxations of one site, in our DFT code, 2 runs (191 to 192 atoms): 77 to 155 s each on 8 vCPUs (AMD EPYC).", "r²SCAN single points at the full cutoff, on the fine mesh with a search for lower electronic states, and on the coarse mesh, in our DFT code (192 atoms): 493 s on 32 vCPUs (AMD EPYC)."]}